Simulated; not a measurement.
{"formula": "ScRh5Al4", "space_group": "P4/mmm", "property": "orbital make-up of the electronic states", "method": {"name": "r²SCAN, with Löwdin's projections of the states", "program": "our DFT code", "known_error": "In our tests on 61 crystals, our DFT code and VASP agreed within 0.05 eV on a centre and 1 point on a share nine times in ten, but another choice of orbitals often changes a share by 10 to 60% of itself, and typically moves a centre by 0.1 eV, or by 0.3 for an early metal's d and 0.7 for a metal's p."}, "notes": ["Our DFT code projects the states on free atoms' orbitals, made orthogonal by Löwdin's method, and our own script averages over energy, so counts and shares are approximate.", "A shell's centre is the mean energy of the middle 80% of its filled states, over all its element's atoms, and its marks are the means around their 10% and 90% points. Its count includes its share of the bonds, so a formally empty shell has one too.", "Energies are from the Fermi level, and states are counted down to −12 eV, or −17 for Sc 3d and Al 3p. A shell may have gaps between its marks, so its centre is a mean and needn't be a level. Weight in a distant band can pull a mark far out, and the centre too.", "Densities of states are of both spins, and are converged to about 5%, except beside narrow peaks and in dips. Those at the Fermi level are averaged over about 0.1 eV, so beside a steep edge they take in its tail.", "The rest of the states lies in shells that aren't named, such as most elements' outer s, or in no orbital, as between the atoms. Most metals' empty p shells aren't projected on, so their neighbours' counts and shares take in part of that weight.", "The d shell of Sc is wide enough to take in part of the neighbours' states, so its weight in the filled states and at the Fermi level can be too high."], "structure": {"cell": {"a": 3.017, "c": 15.219}, "sites": [["Sc", "1a", 0, 0, 0], ["Rh", "1d", 0.5, 0.5, 0.5], ["Rh", "2h", 0.5, 0.5, 0.1125], ["Rh", "2h", 0.5, 0.5, 0.3063], ["Al", "2g", 0, 0, 0.2073], ["Al", "2g", 0, 0, 0.4027]], "relaxed_in": "r²SCAN", "starting_structure": "a calculated one from the Alexandria database"}, "values": {"filled_shells": {"Sc 3d": {"electrons_per_atom": 1.8, "centre_eV": -2.99, "lower_mark_eV": -4.9, "upper_mark_eV": -0.9}, "Rh 4d": {"electrons_per_atom": 8.5, "centre_eV": -3.39, "lower_mark_eV": -5.5, "upper_mark_eV": -1.8}, "Al 3p": {"electrons_per_atom": 2.1, "centre_eV": -4.62, "lower_mark_eV": -7.9, "upper_mark_eV": -1.6}}, "states_at_the_fermi_level_per_eV_per_atom": 0.28, "mean_states_per_eV_per_atom_in_ranges_from_the_fermi_level": {"−1.5 to 0 eV": 0.23, "−0.3 to 0 eV": 0.2, "0 to 0.3 eV": 0.45, "0 to 1.5 eV": 0.51}, "shares_at_the_fermi_level_percent": {"Rh 4d": 54, "Al 3p": 22, "Sc 3d": 13, "the rest": 10}, "states_at_the_fermi_level_per_eV_per_atom_of_its_element": {"Sc 3d": 0.37, "Rh 4d": 0.3, "Al 3p": 0.15}}, "ground_state": {"method": "r²SCAN", "program": "our DFT code", "energy_above_hull_meV_per_atom": 36, "magnetic_order": "none"}, "notes_on_the_results": {"notes": ["Within 1.5 eV of the Fermi level the density of states, per eV and atom and averaged over about 0.1 eV, is highest (0.70) at +0.30 eV. Within 1.5 eV of the Fermi level it is lowest (0.16) at −0.45 eV."]}, "run_times": {"this_property": ["Our DFT code, r²SCAN single point with density of states (10 atoms, 432 k-points, 2,420-point k-mesh for the density of states): 12 s on 16 vCPUs (AMD EPYC)."]}}